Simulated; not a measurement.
{"formula": "La5Sn11", "space_group": "Immm", "property": "electric field gradients and quadrupole couplings", "method": {"name": "r²SCAN", "program": "dft", "known_error": "In our tests on 74 crystals, 83 quadrupole couplings of various elements lay typically 10% from the measured ones, and within 25% four times in five, though small ones can be far off."}, "notes": ["The gradients are for atoms at rest. Vzz is the tensor's principal value of largest size. A coupling is the size of eQVzz/h, for the isotope's tabulated quadrupole moment Q (Stone, IAEA, INDC(NDS)-0833, 2021). A site's number counts its element's sites in the structure's order.", "Spin–orbit coupling is left out, which can move the gradients at and beside Sn. In our tests it moved some heavy elements' by next to nothing, and Bi's in Bi₂Se₃ by over half."], "caution": "Some of these results are doubtful; see the notes after them.", "structure": {"cell": {"a": 4.469, "b": 4.576, "c": 46.244}, "sites": [["La", "2a", 0, 0, 0], ["La", "4i", 0, 0, 0.3868], ["La", "4j", 0.5, 0, 0.3064], ["Sn", "2c", 0.5, 0.5, 0], ["Sn", "4i", 0, 0, 0.1334], ["Sn", "4i", 0, 0, 0.2488], ["Sn", "4j", 0.5, 0, 0.0577], ["Sn", "4j", 0.5, 0, 0.1745], ["Sn", "4j", 0.5, 0, 0.4433]], "relaxed_in": "r²SCAN", "starting_structure": "a guess, made by putting other elements into another crystal's structure, and relaxing or resizing it with learned potentials"}, "values": {"sites": {"La1": {"Vzz_1e21_V_per_m2": 1.09, "asymmetry": 0.01, "Vzz_axis": "along b", "isotope": "139La", "quadrupole_coupling_size_MHz": 5.45, "highest_NQR_line_MHz": 1.17}, "La2": {"Vzz_1e21_V_per_m2": -3.1, "asymmetry": 0.51, "Vzz_axis": "along a", "isotope": "139La", "quadrupole_coupling_size_MHz": 15.4, "highest_NQR_line_MHz": 3.22}, "La3": {"Vzz_1e21_V_per_m2": -2.42, "asymmetry": 0.24, "Vzz_axis": "along a", "isotope": "139La", "quadrupole_coupling_size_MHz": 12.1, "highest_NQR_line_MHz": 2.57}, "Sn1": {"Vzz_1e21_V_per_m2": 25.7, "asymmetry": 0.13}, "Sn2": {"Vzz_1e21_V_per_m2": -15.4, "asymmetry": 0.62}, "Sn3": {"Vzz_1e21_V_per_m2": -23.4, "asymmetry": 0.04}, "Sn4": {"Vzz_1e21_V_per_m2": -13.9, "asymmetry": 0.11}, "Sn5": {"Vzz_1e21_V_per_m2": -17.3, "asymmetry": 0.64}, "Sn6": {"Vzz_1e21_V_per_m2": -13.6, "asymmetry": 0.07}}}, "ground_state": {"method": "r²SCAN", "program": "dft", "energy_above_hull_meV_per_atom": 24, "magnetic_order": "none"}, "notes_on_the_results": {"notes": ["At La1, a coarser mesh of k-points changes the gradient by 16%.", "At Sn1, Sn2, Sn3, Sn4, Sn5 and Sn6, a coarser mesh of k-points may change the gradient by up to a quarter, or by 0.04 × 10²¹ V/m² where it is small."]}, "run_times": {"this_property": ["r²SCAN single point with electric field gradients, 2 runs (16 atoms): 16 s (400 k-points) and 16 s (240 k-points) on 16 vCPUs (AMD EPYC)."]}}